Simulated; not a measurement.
{"formula": "Er3NiGaS7", "space_group": "P6_3", "property": "magnetic ordering temperature, exchange couplings and magnons", "method": {"name": "r²SCAN linear response, with a classical Monte Carlo", "program": "Our DFT code and UppASD 6.0.2"}, "notes": ["These values belong to the calculated collinear order, which may well not be the real one, and another order would have others.", "The spins are turned slightly, with all the electrons free to relax, and the energy is mapped on E = −Σ J e·e over pairs of unit vectors, so a positive J favours parallel spins.", "The model leaves out anisotropy, which can hold a collinear order against a small gain.", "The Curie–Weiss temperature is much rougher than an ordering temperature, and can have the wrong sign where couplings compete.", "A coupling's neighbours are the number of such pairs that an atom of its first site has, on average.", "With the same couplings, quantum spins S would have mean-field and Curie–Weiss temperatures (S + 1)/S times as large as these classical ones.", "The remaining notes are on the crystal's structure and ground state.", "Er is calculated as trivalent, with its 4f electrons held in the core, so their moment and levels are left out. Its PAW file is pslibrary's, regenerated with an added f projector that was set by agreement with VASP.", "r²SCAN can choose the wrong magnetic order, or give one to a crystal that really has none."], "caution": "Some of these results are doubtful; see the notes after them.", "structure": {"cell": {"a": 9.484, "c": 6.123}, "sites": [["Er", "6c", 0.1559, 0.3766, 0], ["Ni", "2a", 0, 0, 0.3358], ["Ga", "2b", "1/3", "2/3", 0.4273], ["S", "2b", "1/3", "2/3", 0.7933], ["S", "6c", 0.087, 0.567, 0.2671], ["S", "6c", 0.1027, 0.2336, 0.5962]], "relaxed_in": "r²SCAN", "starting_structure": "a calculated one from the Materials Project"}, "values": {"neel_temperature_without_4f_moments_K": null, "mean_field_temperature_without_4f_moments_K": null, "curie_weiss_temperature_without_4f_moments_K": -124, "model_keeps_the_order": false, "magnon_bandwidth_meV": null, "mean_spins_with_what_they_induce_μB": {"Ni": 1.92}, "chief_couplings": [{"pair": "Ni–Ni", "distance_Å": 3.06, "neighbours": 2, "spins": "opposed", "J_meV": -16.0}, {"pair": "Ni–Ni", "distance_Å": 6.12, "neighbours": 2, "spins": "parallel", "J_meV": 0.22}, {"pair": "Ni–Ni", "distance_Å": 9.48, "neighbours": 6, "spins": "parallel", "J_meV": -0.1}]}, "ground_state": {"method": "r²SCAN", "program": "our DFT code", "energy_above_hull_meV_per_atom": 14, "magnetic_order_without_4f_moments": "antiferromagnetic"}, "notes_on_the_results": {"notes": ["In this calculation it is an insulator. The 4f spins of Er are left out, since those electrons are held in the core. So these results are for the other spins alone. In the real crystal the 4f spins couple to those, which can change the order, its temperature and its magnons, most where the other spins' own couplings are weak.", "All of one atom's couplings add up to: Ni +31.9 meV. In such a sum each counts as positive where it favours this order. The model fades them out between 7 and 14 Å, and each sum is of the faded ones, though the chief couplings are given whole. In the model, parallel spins lie 32 meV per spin above this order, with the structure held.", "Cooled in UppASD, the model ends in a spiral or canted state, 0.36 meV per spin below this order. That gain is 2.2% of the cooled state's energy. In that state the Ni–Ni pairs at 9.48 Å that are parallel in this order have a mean cosine of −0.50, and the Ni–Ni pairs at 11.29 Å that are parallel in this order have a mean cosine of −0.50.", "In a classical Monte Carlo (UppASD) the cooled state orders at 13 K, against 126 K in mean field. Since that state isn't the collinear order that was calculated, neither of its temperatures is given as a value. Its couplings of over a twentieth of the strongest join the spins only into chains. The Monte Carlo's figure then rests on what little holds the order together, and on the shape of the sample that was simulated, so it isn't given as a value. Whether and where the real crystal orders would also depend on quantum fluctuations and on the anisotropy, which is left out.", "The response is on a k-mesh of 45 points, with a smearing of 0.05 eV.", "For Cr, Mn, Fe and Ni, r²SCAN's couplings are usually too strong (judging by Alaei et al., arXiv:2504.15764). Classical spins order too low, which partly hides that in the temperature.", "The remaining notes are on the crystal's structure and ground state.", "Without a U, the gap in r²SCAN of a compound with moments on an open d shell can be several times too narrow."]}, "run_times": {"this_property": ["Our DFT code, r²SCAN single point (24 atoms, 45 k-points, spin-polarised, light settings): 17 s on 16 vCPUs (AMD EPYC).", "Our DFT code, r²SCAN single point with exchange couplings (24 atoms, 45 k-points, spin-polarised): 4.3 min on 16 vCPUs (Intel Xeon).", "UppASD, classical Heisenberg Monte Carlo temperature scan with the model's ground state (2 spins and 50 couplings per cell, supercells of some thousands of spins): 2.4 min on 2 vCPUs (AMD EPYC).", "Together these used 78 vCPU-minutes."]}}